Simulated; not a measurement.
{"formula": "Fe3O4", "space_group": "Fd-3m", "property": "relaxed structure and formation energy", "method": {"name": "r²SCAN", "program": "dft", "known_error": "On oxides and halides in our tests, it missed measured formation enthalpies by 0.07 eV per atom and volumes by 1% on average. Its competing phases and elements may have used one too. Put on one zero, their energies agreed within 0.13 meV per atom in nine of ten, but about one magnetic run in fifty ended in another state."}, "notes": ["A learned potential took the relaxation's first steps, and DFT finished it. No distortion of lower symmetry was looked for, except any that an order of spins or orbitals brings, so the crystal may be unstable against one.", "The hull is built from a list of measured and predicted phases of these elements, in the same method. Most of those were relaxed by a learned potential and then loosely by DFT, which in a few left the potential's cell as it was.", "In our tests the cohesive energies of 22 transition metals missed by 0.4 eV per atom on average, and a compound carries its elements' errors in proportion.", "The states at the Fermi level are averaged over about 0.1 eV.", "A label such as Fe1 counts that element's sites, in the structure's order.", "Without a U, r²SCAN can turn an insulating oxide or halide with moments into a metal.", "r²SCAN can give a metal moments that are too large, or that the real one lacks, and can choose the wrong order."], "structure": {"origin_choice": 2, "cell": {"a": 8.354}, "sites": [["Fe", "8a", 0.125, 0.125, 0.125], ["Fe", "16d", 0.5, 0.5, 0.5], ["O", "32e", 0.2547, 0.2547, 0.2547]], "relaxed_in": "r²SCAN", "before_relaxation": {"source": "a measured one from the Crystallography Open Database", "space_group": "Fd-3m", "origin_choice": 2, "cell": {"a": 8.395}, "sites": [["Fe", "8a", 0.125, 0.125, 0.125], ["Fe", "16d", 0.5, 0.5, 0.5], ["O", "32e", 0.2546, 0.2546, 0.2546]]}}, "values": {"formation_energy_eV_per_atom": -1.639, "energy_above_hull_meV_per_atom": 0, "cohesive_energy_eV_per_atom": 5.26, "band_gap_eV": 0.0, "states_at_fermi_level_per_eV_per_atom": 0.45, "unenhanced_sommerfeld_coefficient_mJ_per_K2_per_mol_of_atoms": 1.06, "density_g_per_cm3": 5.28, "volume_Å3_per_atom": 10.41, "magnetic_order": "ferrimagnetic", "kind_of_order_is_decided_in_this_method": true, "net_moment_μB_per_formula_unit": 4.0, "dimensions_of_bonding": 3, "is_polar": false, "nearest_neighbours_Å": {"Fe–O": 1.88}, "neighbours": {"Fe1": "4 O at 1.88 Å [FeO₄ tetrahedron]", "Fe2": "6 O at 2.05 Å [FeO₆ octahedron]", "O": "4 Fe (1 at 1.88 and 3 at 2.05 Å)"}, "shortest_distances_of_other_pairs_Å": {"Fe–Fe": 2.95}, "lowest_mixture_of_other_formulas": [{"formula": "Fe2O3", "space_group": "R-3c", "share_of_atoms": 0.952, "formation_energy_eV_per_atom": -1.688, "structure_is_from": "the Materials Project"}, {"formula": "Fe", "share_of_atoms": 0.048}], "energy_above_that_mixture_meV_per_atom": -31}, "measured": ["Measured at 293 K: a = 8.395 Å (Gatta et al., Physics and Chemistry of Minerals, 2007; COD 9010939). The relaxed volume is 1.5% smaller. In the measured cell, the relaxed fractional coordinates put every atom within 0.01 Å of its measured place.", "The measured enthalpy of formation is −1.66 eV per atom, at 298 K, taken here to be of the form with space group Fd-3m (quoted by Stevanović et al., Physical Review B, 2012).", "The measured magnetic order is ferrimagnetic, with the tetrahedral and octahedral sites' moments antiparallel (quoted by Mathon et al., arXiv:physics/0407014, 2004).", "The measured net moment is 4.07 μB per formula unit, on a bulk sample (quoted by Kuschel et al., arXiv:1611.04402, 2016).", "The measured Curie temperature is 858 K (quoted by Ziese, arXiv:cond-mat/0111263, 2001).", "The measured hardness is 6.13 GPa, a mean Vickers hardness, by microindentation, on a polished section of the mineral (Young, thesis, 1961).", "The measured pressure of the first change of structure is about 22 GPa, to an orthorhombic phase (quoted by Lin et al., Scientific Reports, 2014).", "The measured melting point is 1870 K (assessed by Kracek, U.S. Geological Survey Bulletin 1144-D, 1963).", "The measured heat capacity is 21.56 J/(K·mol of atoms), at 298 K (assessed by Robie and Hemingway, U.S. Geological Survey Bulletin 2131, 1995).", "The measured standard entropy is 20.91 J/(K·mol of atoms), at 298.15 K, from a thermochemical table (quoted by the CRC Handbook of Chemistry and Physics, 2000).", "The measured thermal conductivity of the lattice is about 6 W/(m K), at 300 K, on a single crystal (quoted by Park et al., Nanoscale Research Letters, 2014).", "The measured highest Raman-active phonon that isn't an LO mode is 670 cm⁻¹, at 150 K, by Raman scattering, on a single crystal (Gasparov et al., arXiv:0907.1424, 2009).", "The measured work function is 5.2 ± 0.15 eV, on the (100) face, with a distorted surface layer of octahedral iron and oxygen, from the cutoff of photoelectron spectra, on a film (Fonin et al., Physical Review B, 2005).", "A measured enthalpy of formation is usually for about 298 K, and from the elements in their standard states. It includes zero-point motion and the heat that the compound and its elements take up from 0 K, which a calculated formation energy leaves out.", "A real order can be non-collinear, or repeat over a longer distance than any of the few arrangements that are calculated.", "A measured moment includes the orbital part, which a calculation without spin–orbit coupling leaves out.", "Measured: cohesive energy 4.97 eV per atom (cubic, atomization enthalpy at 298 K, thermochemical cycle).", "Measured: cohesive energy 4.97 eV per atom.", "Measured: density 5100 kg/m³ (magnetite, 293 K).", "Measured: density 5.2 g/cm³ (inverse spinel).", "Measured: density 5.17 g/cm³ (magnetite).", "Measured: formation enthalpy -1118 kJ/mol, or -1.655 eV/atom (cubic).", "Measured: formation enthalpy -1118.4 kJ/mol (magnetite, α, 298 K).", "Measured: formation enthalpy -1118 kJ/mol (cubic).", "Measured: saturation moment per atom 0.586 μB (inverse spinel, low temperature).", "Measured: saturation moment per atom 0.581 μB (inverse spinel, extrapolated to 0 K from magnetization above 120 K).", "Measured: saturation moment per atom 0.6 μB (spinel).", "Measured: volume 10.56 Å³/atom (diffraction).", "Measured: volume 10.53 Å³/atom (10 K, diffraction)."], "notes_on_the_results": {"notes": ["The formation energy is relative to ferromagnetic bcc Fe and O₂ molecules.", "Another structure of this formula, one from the Materials Project in space group Imma, lies 1 meV per atom below the crystal, which counts as a tie, and has nearly the same volume.", "The relaxed crystal is itself among the listed phases, one from the Materials Project, and the Materials Project or the COD lists a sample in its space group."]}, "run_times": {"relaxation_and_ground_state": ["r²SCAN single point, 10 runs (14 atoms): from 5 s (4×4×4 k-mesh, spin-polarised) to 22 s (6×6×6 k-mesh, spin-polarised, light settings) on 4 vCPUs (AMD EPYC), summing to 2.2 min.", "r²SCAN single point (28 atoms, 108 k-points, spin-polarised, light settings): 16 s on 16 vCPUs (Intel Xeon).", "r²SCAN relaxation, 2 runs (14 atoms, 7×7×7 k-mesh, spin-polarised): 9 s (5 steps) and 10 s (7 steps) on 16 vCPUs.", "r²SCAN single point, 2 runs (14 atoms, 6×6×6 k-mesh, spin-polarised, light settings): 19 to 26 s each on 4 vCPUs (AMD EPYC).", "r²SCAN single point (28 atoms, 108 k-points, spin-polarised, light settings): 54 s on 16 vCPUs (Intel Xeon).", "r²SCAN single point with band energies (14 atoms, 9×9×9 k-mesh, bands at 68 k-points, spin-polarised): 11 s on 16 vCPUs (AMD EPYC).", "r²SCAN single point with band energies (14 atoms, 9×9×9 k-mesh, bands at 2 k-points, spin-polarised): 15 s on 4 vCPUs (AMD EPYC).", "Together these used 40 vCPU-minutes."]}}